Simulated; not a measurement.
{"formula": "C5H5N3O", "space_group": "P2_1/c", "property": "refractive index and optical absorption", "method": {"name": "r²SCAN+rVV10 by independent particles, moved to HSE06's gap, without excitons, local fields, phonons or spin–orbit coupling", "program": "dft", "known_error": "In our tests on three crystals of molecules or rare-gas atoms the refractive index was 6 to 9% too high, partly because their relaxed cells are denser than the measured ones."}, "notes": ["Local fields, which are strong in a molecule or a molecular ion, would lower the index most along its bonds, and can halve the birefringence, though they hardly changed a carbonate's.", "The onsets rest on HSE06's gap, which is too narrow in such crystals, and leave out excitons, which lower a real edge and so take back much of that error, or reverse it. In our two tests, that gap lay 0.3 and 0.4 eV above the measured edge of absorption.", "Coordinates of k are in the reciprocal axes of the conventional cell.", "The remaining notes are on the crystal's structure and ground state.", "In a crystal of molecules, the gap in r²SCAN+rVV10 was typically 35 to 45% narrower than by G₀W₀ in our tests."], "values": {"refractive_index_at_long_wavelengths": 1.75, "electronic_permittivity": 3.08, "refractive_index_at_589_nm": 1.79, "refractive_index_at_589_nm_by_polarisation": {"at 22° from a": 1.58, "along b": 1.86, "at 34° from c": 1.91}, "birefringence_at_long_wavelengths": 0.311, "birefringence_at_589_nm": 0.337, "abbe_number": 29, "onset_of_direct_absorption_at_1_per_μm_eV": 4.44, "onset_above_band_gap_eV": 0.22, "onset_of_direct_absorption_at_10_per_μm_eV": 5.16, "direct_absorption_at_589_nm_per_μm": 0, "efficiency_of_an_ideal_solar_cell_0.5_μm_thick_by_direct_absorption_percent": 0.0}, "structure": {"cell": {"a": 7.522, "b": 7.194, "c": 9.584, "beta": 101.62}, "sites": [["C", "4e", 0.0656, 0.1298, 0.343], ["C", "4e", 0.1161, 0.269, 0.4434], ["C", "4e", 0.2432, 0.2226, 0.5641], ["C", "4e", 0.2646, 0.5671, 0.977], ["C", "4e", 0.3534, 0.7434, 0.4921], ["H", "4e", 0.0396, 0.6555, 0.2507], ["H", "4e", 0.0573, 0.0937, 0.9268], ["H", "4e", 0.288, 0.1772, 0.1486], ["H", "4e", 0.4031, 0.7612, 0.7104], ["H", "4e", 0.4987, 0.5691, 0.6366], ["O", "4e", 0.3575, 0.6487, 0.3844], ["N", "4e", 0.142, 0.5384, 0.8577], ["N", "4e", 0.3172, 0.0536, 0.5826], ["N", "4e", 0.426, 0.6898, 0.6237]], "relaxed_in": "r²SCAN+rVV10", "starting_structure": "a measured one from the Crystallography Open Database"}, "ground_state": {"method": "r²SCAN+rVV10", "program": "dft", "energy_above_hull_meV_per_atom": 195, "magnetic_order": "none"}, "notes_on_the_results": {"notes": ["Every transition is moved up by 1.19 eV, which makes the least direct gap 4.24 eV, as in HSE06. That is also its band gap, to within 0.02 eV.", "The transition across r²SCAN+rVV10's least direct gap, at the zone-boundary point k = (0.5, 0, 0), is forbidden or nearly so: its Kane energy 2|p|²/m is under 0.01 eV. The first transition at that point whose mean Kane energy is 1 eV or more lies 1.72 eV higher.", "Some polarisation reaches 1 per μm at 4.31 eV, and at 4.58 eV all of them do, a spread of 0.27 eV. The first polarisation lies at 37° from c and the last along b, 90° apart.", "Up to 11 eV, the mean ε₂, smoothed by 0.1 eV, has 5 peaks, of which the lowest in energy and the most prominent are 5.3 at 6.2 eV, 3.5 at 7.1 eV, 2.0 at 8.4 eV and 1.2 at 10.2 eV.", "The remaining notes are on the crystal's structure and ground state.", "Its volume ends 8% smaller than in the measured structure from which it began. The calculation leaves out thermal and zero-point expansion."]}, "run_times": {"this_property": ["HSE06 single point with band energies (56 atoms, 12 k-points, bands at 7 k-points): 35 s on 16 vCPUs (Intel Xeon).", "r²SCAN+rVV10 single point with independent-particle optics (56 atoms, 36 k-points, 18-point k-mesh for the optics, 220 bands, k·p interpolation between the k-points): 56 s on 16 vCPUs (Intel Xeon).", "r²SCAN+rVV10 single point with independent-particle optics (56 atoms, 36 k-points, 1 k-point for the optics, 77 empty bands): 43 s on 16 vCPUs (Intel Xeon).", "Together these used 36 vCPU-minutes."]}}